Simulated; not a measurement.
{"step": "MoOCl4* → MoCl4* + O*", "covered_by": "H*, 9 in the cell, or 7.3 a nm²", "face": "tetragonal MoSi₂(112)", "about": "Part of a network of reactions for the thermal atomic layer deposition of MoSi2 on itself. The slab was cut from the crystal at rev-vdW-DF2's lattice (a = 3.215, c = 7.867 Å), and is 8.3 Å thick, with its lowest 57% of atoms held and Si outermost. In rev-vdW-DF2 it had the lowest surface energy of 19 endings of 9 low-index faces that aren't polar, each in its smallest cell, at chemical potentials midway between those of the film's equilibria with its two neighbouring solids. In rev-vdW-DF2's tests of this slab with Cl, CO and an adatom, a finer k-mesh than the energies' moved an energy of adsorption by up to 0.02 eV (1.8%), a wider cell (where the site was the same) by 0.03 eV (2.3%), and more held layers by 0.09 eV (7.4%), where the percentages are of those energies' mean size. Its outer atoms shift off their symmetric places, in patterns that lie within 0.02 eV a cell of one another. The film is taken to be this form of the crystal, though it may grow in another, or be amorphous.", "method": "Plane-wave PAW DFT in our DFT code. rev-vdW-DF2 made the structures and vibrations, from starts that learned potentials proposed, and r²SCAN+rVV10, optB88-vdW and RPBE are single points on those structures. optB88-vdW is close kin to rev-vdW-DF2, so their agreement shows little. RPBE has no dispersion, so it binds large fragments too weakly, to the slab and to each other. A star marks what is adsorbed. Energies are electronic, with no zero-point energy unless they say so. PET-MAD ran with D3 dispersion. The slab is Mo24Si60, with its lowest 48 atoms held, in a cell of 1.24 nm² by 25 Å, with a dipole correction. Its k-mesh is 2×2 shifted for structures and 3×3 for energies, which are extrapolated from a Gaussian smearing of 0.2 eV. Each energy had a search for lower electronic states. rev-vdW-DF2's also tested for a magnet, and the other methods have spin only where it found one. In a bond or a structure the slab's atoms are marked (s) and the layer's (l), and z is from the slab's highest atom under the layer alone. Atoms count as bonded within 1.22 times the sum of their covalent radii plus 0.1 Å, and hollows of different stacking aren't told apart. Wavenumbers are with the slab held still, so by the reduced mass the stretch of a bond to one of its atoms is too low, by up to about half where that atom is much the lighter. The layer is held still too, so the stretch of a heavy atom's bond to one of its light atoms can be several times too low. The layer's copies are spectators, and whatever the equation names is added to them. Every structure has that same count, which stay whole on the slab but are arranged anew, and its energy is taken against the layer alone, as its own search arranged it, which needn't be the lowest way. What is added can squeeze the spectators into the rest of a small cell, which can cost more than on a wide face at this coverage. Only a metal atom that is added, bare or in a complex, may bond to spectators, and not if one of its ligands is their like. Any other bond to one counts as another species, and so as another step. Whether such a layer would form, or last at a process's temperature, isn't tested here. Each reactant and product is at its lowest found, in a cell of its own with the whole layer. But MoOCl4* was sought by landing the free molecule, so a lower form may lie behind a barrier. A path may pass through such a form, and the values still count from the given one.", "the_layer_alone_in_rev-vdW-DF2": {"copies_by_their_bonds": {"H to 1 Si": 6, "H to 1 Mo and 1 Si": 3}}, "search": "The learned potential PET-MAD began 18 scans and 40 guesses with the bonds half made, tried tops in 64 further arrangements of the spectators, and refined the lowest. DFT tried 2 of its lowest paths, and a lower one may exist. Moves between sites, of the spectators too, are taken to be faster than the step.", "known_errors": ["Against 15 barriers of small molecules on Ru, Rh, Ir and NiAl, derived from measurements (three are those of functionals that match molecular beams, one of them RPBE), the mean absolute error was 0.41 eV (46% of the mean size) in rev-vdW-DF2, 0.50 (55%) in r²SCAN+rVV10, 0.35 (39%) in optB88-vdW and 0.16 (18%) in RPBE. On average rev-vdW-DF2 put the 7 from the gas 0.56 eV (77%) too low, the 5 splittings on the surface 0.29 eV (31%) too low and the 3 recombinations 0.28 eV (22%) too high. In rev-vdW-DF2, 29 differences between them of over 0.2 eV (0.87 on average) were 58% off, and 86% had the right sign. So rev-vdW-DF2 missed our pass mark (0.2 eV and 25%, with differences under 50% off and 85% right in sign). RPBE met it. Trends between faces are barely tested. No measured case had a halogen, a precursor or a large ligand, or was on Mo or a silicide.", "In all 26 whole reactions that were checked against tabulated enthalpies (of metal halides, carbonyls and RuO₄), all four methods put the way from the gaseous precursor to the film too far uphill, by a mean 1.6 to 1.9 eV a molecule (47% to 57% of the mean size). Their spread doesn't show this error, and how it's shared among the steps is unknown.", "That check is of clean faces. Among spectators only two values were checked, water's binding among O on Ru and CO's barrier to burning among O on Rh (with 0.44 of a layer, against the measured 0.5), and the mean absolute error was 0.18 eV (20% of the mean size) in rev-vdW-DF2, 0.33 (37%) in r²SCAN+rVV10, 0.18 (21%) in optB88-vdW and 0.27 (30%) in RPBE. These are too few for a pass.", "A lower arrangement may exist. A fragment that is no step's reactant has seldom had such a start.", "Of 161 random states and tops on covered faces, a search twice as long from another seed found one lower by over 0.1 eV for 29 (18%), by 1.12 eV at most, and only a higher one for 25. It found one for 1 of the 2 that had none.", "In 14 random cases with no spin in the narrower cells, VASP's r²SCAN+rVV10 gave the saddles' heights over their two ends within 0.008 eV of this program's on average (1.0% of their mean size), and 0.04 eV at worst."], "outcome": "The top is a saddle that was converged on DFT's forces, with a negative curvature along its mode. DFT relaxations from its two sides gave the structures before and after it. Those could stop at 0.05 eV/Å, so either may be a shelf and no true minimum.", "top_above_the_reactants_eV": {"covered": {"rev-vdW-DF2": 1.17, "r²SCAN+rVV10": 1.01, "optB88-vdW": 1.14, "RPBE": 1.5, "range": "0.49 eV, 41% of their mean size (0.16 eV without RPBE)"}}, "top_above_the_free_molecule_eV": {"covered": {"rev-vdW-DF2": -1.16, "r²SCAN+rVV10": -1.54, "optB88-vdW": -1.2, "RPBE": 0.89, "range": "2.43 eV, 203% of their mean size (0.38 eV without RPBE)", "signs": "differ, but only by RPBE's"}}, "rates": {"about": "By transition-state theory, at kT/h over the highest in free energy of the top and the two sides, with no tunnelling, diffusion or count of equivalent paths. Where two fragments meet, a constant is per site, and is to be multiplied by both coverages. The adsorbate's atoms vibrate harmonically on a rigid slab, with imaginary modes and those under 50 cm⁻¹ raised to that, which understates the entropy of what is loosely bound. They leave out the layer's own vibrations and the entropy of its arrangements. The products apart have no energy here, so no rise to them is counted.", "°C": [200, 300, 400], "forward": {"rev-vdW-DF2_zero_point_change_to_the_top_eV": -0.01, "rev-vdW-DF2_prefactor_over_the_top_at_300_°C_per_s": "9.7e+11", "log10_rate_constant_per_s": {"rev-vdW-DF2": [-0.4, 1.8, 3.3], "r²SCAN+rVV10": [1.3, 3.2, 4.5], "optB88-vdW": [0.0, 2.1, 3.6], "RPBE": [-3.9, -1.1, 0.8], "range": [5.2, 4.3, 3.7], "range_without_RPBE": [1.7, 1.4, 1.2]}}, "from_the_gas": {"about": "Of an ideal gas that is trapped at every collision, and then either leaves or takes this step, on 15 sites a nm². It assumes a free way to where the path begins, which may be a ready hole in the layer, so the real chance may be orders of magnitude lower.", "collisions_per_site_and_s_at_10_Pa": [5100.0, 4600.0, 4300.0], "log10_chance_per_collision_if_the_way_in_is_free": {"rev-vdW-DF2": [0.0, 0.0, 0.0], "r²SCAN+rVV10": [0.0, 0.0, 0.0], "optB88-vdW": [0.0, 0.0, 0.0], "RPBE": [-15.7, -13.9, -12.6], "range": [15.7, 13.9, 12.6], "range_without_RPBE": [0.0, 0.0, 0.0]}}}, "in_rev-vdW-DF2": {"apart": {"MoOCl4*": "Mo to 1 Mo and 1 Si; Cl to 1 Si; O to 1 Si", "MoCl4*": "Mo to 2 Si; Cl to 1 Si (×2)"}, "along_the_path": {"before": {"eV_against_the_top_on_the_structures_mesh": -0.12, "parting_Mo1–O6_Å": 2.26, "bonded": "Mo to 1 Mo and 2 Si; Cl to 1 Si (×2); O to 1 Mo and 2 Si"}, "top": {"eV_against_the_top_on_the_structures_mesh": 0.0, "parting_Mo1–O6_Å": 2.64, "bonded": "Mo to 1 Mo and 2 Si; Cl to 1 Si (×2); O to 1 Mo and 2 Si"}, "after": {"eV_against_the_top_on_the_structures_mesh": -0.95, "parting_Mo1–O6_Å": 3.47, "bonded": "Mo to 2 Si; Cl to 1 Si (×2); O to 1 Mo and 2 Si"}}, "at_the_top": {"bonds_to_the_slab_Å": {"Mo1–Si(s)": [2.51, 2.52], "Mo1–Mo(s)": [3.31], "Cl4–Si(s)": [2.29], "Cl5–Si(s)": [2.25], "O6–Si(s)": [1.72, 1.77], "O6–Mo(s)": [2.3]}, "own_bonds_Å": {"Mo1–Cl2": 2.32, "Mo1–Cl3": 2.32, "Mo1–Cl4": 2.5, "Mo1–Cl5": 2.63}, "bader_charge_e": -2.62, "bader_charges_e": {"Mo1": 1.17, "Cl2": -0.49, "Cl3": -0.5, "Cl4": -0.6, "Cl5": -0.64, "O6": -1.57}, "work_function_eV": {"the_layer_alone": 4.85, "with_it": 5.28}, "moment_of_the_cell_μB": 0.84, "wavenumbers_cm-1": "63i 59 82 94 103 117 140 144 161 184 189 240 280 320 341 347 418 543", "to_the_nearest_spectators_Å": ["O6–H(l) 2.52", "Cl2–H(l) 2.58", "Cl3–H(l) 2.60"], "structure_Å": "Mo1 0.00 0.00 1.69; Cl2 -2.06 0.32 2.71; Cl3 -0.05 -2.24 2.29; Cl4 0.62 2.29 2.49; Cl5 2.58 -0.40 1.96; O6 -1.24 1.81 0.23; Mo(s) -1.53 0.08 -1.25; Si(s) 0.78 -0.77 -0.57; Si(s) 0.52 1.98 0.22; Si(s) 3.11 -1.05 -0.13; Si(s) -2.30 2.80 -0.69; H(l) -2.96 0.01 -0.17; H(l) -2.97 -1.79 1.53; H(l) 1.40 -3.31 0.43"}}, "notes": ["The clean face's top is no saddle."], "doubts": ["The barrier to getting through the layer from the gas has no estimate here, and may be what limits this step.", "Some of these results are doubtful; see the notes after them."], "notes_on_the_results": {"doubts": ["MoOCl4* on the clean face moves distant atoms of the slab by up to 0.46 Å, so its energy may include a change of the face itself.", "On PET-MAD 17 of 64 starts of MoOCl4* on the clean face broke up, so it may split as it lands. Its state is only the lowest that stayed whole.", "On PET-MAD 25 of 112 starts of MoCl4* on the clean face broke up, so it may split as it lands. Its state is only the lowest that stayed whole.", "The top, with the layer, moves an atom of the slab by about 0.86 Å, so it doesn't simply lie on the face as that was cut.", "The clean face's top moves distant atoms of the slab by up to 0.54 Å, so its energy may include a change of the face itself."]}, "run_times": ["a search for a fragment's layers with the learned potential PET-MAD (113 atoms): 2,880 s on 16 vCPUs (AMD EPYC).", "anneals by molecular dynamics, and relaxations with a learned potential, and not DFT (93 atoms): 134 s on one shared H100.", "relaxations with a learned potential, and not DFT (93 atoms): 2 s on one shared H100.", "rev-vdW-DF2 relaxation of a slab in our DFT code, 5 runs (93 atoms): 46 to 101 s each on 16 vCPUs (AMD EPYC).", "rev-vdW-DF2 single point on a slab in our DFT code, with a search for lower electronic states, 4 runs (93 to 99 atoms): 22 to 240 s each on 16 vCPUs (AMD EPYC).", "a search for a fragment's poses with the learned potential PET-MAD (90 atoms): 503 s on 16 vCPUs (AMD EPYC).", "a search for a step's saddles with the learned potential PET-MAD, 2 runs (90 to 99 atoms): 2,173 to 2,585 s each on 16 vCPUs (AMD EPYC).", "a search for a fragment's poses among spectators with the learned potential PET-MAD (99 atoms): 670 s on 16 vCPUs (AMD EPYC).", "rev-vdW-DF2 search for a saddle and its ends in our DFT code, with the learned potential PET-MAD choosing the steps (99 atoms): 7,251 s on 16 vCPUs (Intel Xeon).", "r²SCAN+rVV10 single point on a slab in our DFT code, with a search for lower electronic states, 2 runs (93 to 99 atoms): 157 to 934 s each on 16 vCPUs (AMD EPYC, Intel Xeon).", "optB88-vdW single point on a slab in our DFT code, with a search for lower electronic states, 2 runs (93 to 99 atoms): 42 to 200 s each on 16 vCPUs (AMD EPYC).", "RPBE single point on a slab in our DFT code, with a search for lower electronic states, 2 runs (93 to 99 atoms): 32 to 127 s each on 16 vCPUs (AMD EPYC).", "rev-vdW-DF2 force constants of an adsorbate by finite differences in our DFT code (99 atoms): 931 s on 16 vCPUs (AMD EPYC)."]}